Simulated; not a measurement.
{"formula": "MgRuSn4", "space_group": "I4/mcm", "property": "vacancy", "of": {"defect": "Ru vacancy", "charge": 0}, "method": {"name": "r²SCAN supercell, relaxed in a fixed cell", "program": "dft", "known_error": "In 25 pure metals the vacancy's energy was 0.3 eV from the measured one on average and up to 1.1 eV off; no alloy or metallic compound was checked, and of magnetic compounds only two oxides, whose O vacancies were 0.3 and 0.9 eV too high."}, "notes": ["It is in a supercell of 48 atoms that repeats every 9.6 Å.", "In the compound the chemical potential of Ru is at most its element's, and wherever it is lower, the vacancy costs less by as much.", "The values leave out spin–orbit coupling."], "values": {"formation_energy_with_its_atom_put_in_its_element_eV": 2.63, "the_same_with_no_atom_moved_eV": 2.7, "element_as": "hcp Ru (space group P6_3/mmc)", "change_of_net_moment_muB": 0.0}, "structure": {"cell": {"a": 6.779, "c": 11.301}, "sites": [["Mg", "4c", 0, 0, 0], ["Ru", "4a", 0, 0, 0.25], ["Sn", "16l", 0.1546, 0.6546, 0.1398]], "relaxed_in": "r²SCAN", "starting_structure": "a measured one from the Crystallography Open Database"}, "ground_state": {"method": "r²SCAN", "program": "dft", "energy_above_hull_meV_per_atom": 0, "magnetic_order": "none"}, "notes_on_the_results": {"notes": ["Relaxing moves the nearest atoms: 2 Mg by 0.06 Å inwards; 8 Sn by under 0.01 Å.", "A learned potential (PET-OMat) gave DFT its first guess, and found no other low minimum by pushing the atoms around this vacancy."]}, "run_times": {"this_property": ["The learned potential PET-OMat, relaxations of a supercell with a vacancy (47 atoms, 1 defect position): 32 s on 16 vCPUs (AMD EPYC).", "r²SCAN relaxation in a fixed cell, 2 runs (3×3×3 k-mesh): 30 s (48 atoms, 4 steps) and 41 s (47 atoms, 5 steps) on 16 vCPUs (AMD EPYC).", "r²SCAN single point, 5 runs: from 9 s (12 atoms, 600 k-points) to 94 s (47 atoms, 150 k-points) on 16 vCPUs (AMD EPYC), summing to 3.5 min.", "r²SCAN single point (12 atoms, 108 k-points): 10 s on 4 vCPUs (AMD EPYC).", "Together these used 84 vCPU-minutes.", "Its runs, timed or not, include those on the perfect crystal, but not any shared ones behind its element's energy."]}}